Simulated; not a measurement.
{"formula": "Ba2Rh5B4", "space_group": "Fmmm", "property": "plasma frequency and Fermi velocity", "method": {"name": "r²SCAN", "program": "The DFT code and BoltzTraP2 26.3.1", "known_error": "In our tests on 28 metals, its plasma frequencies missed the measured ones by 13% in the median and were mostly too high, most of all in the magnets Fe and FeSn, at 1.7 and 2.6 times the measured."}, "notes": ["BoltzTraP2 interpolated the bands from 1555 irreducible k-points. The sums over the Fermi surface are at 300 K, without spin–orbit coupling. The plasma frequency is Drude's, unscreened. All electrons are taken to have one mean free path λ, which isn't calculated. Correlations that make electrons heavier are left out."], "structure": {"cell": {"a": 5.618, "b": 10.44, "c": 11.288}, "sites": [["Ba", "8i", 0, 0, 0.3548], ["Rh", "4a", 0, 0, 0], ["Rh", "8e", 0.25, 0.25, 0], ["Rh", "8f", 0.25, 0.25, 0.25], ["B", "16m", 0, 0.1692, 0.1257]], "relaxed_in": "r²SCAN", "starting_structure": "a calculated one, made by putting other elements into a structure from the Materials Project or the Crystallography Open Database and relaxing it with the learned potential PET-OMat"}, "values": {"plasma_frequency_eV": 3.0, "rms_fermi_velocity_1e5_m_per_s": 3.38, "resistivity_times_mean_free_path_1e-16_ohm_m2": 20.6, "lowest_plasma_frequency_eV": 2.51, "highest_plasma_frequency_eV": 3.38, "resistivity_times_mean_free_path_along_best_axis_1e-16_ohm_m2": 17.2, "resistivity_times_mean_free_path_along_worst_axis_1e-16_ohm_m2": 24.3}, "ground_state": {"method": "r²SCAN", "program": "dft", "energy_above_hull_meV_per_atom": 6, "magnetic_order": "none"}, "notes_on_the_results": {"notes": ["The plasma frequency is 3.38 eV along a, 3.04 along c and 2.51 along b, with a root mean square of 3.00. On their own k-mesh, these sums have 0.45 states per eV and atom at the Fermi level.", "The resistivity times λ is 17.2 × 10⁻¹⁶ Ω m² along a, 21.7 along c and 24.3 along b, with a harmonic mean of 20.6."]}, "run_times": {"this_property": ["r²SCAN single point with band energies, 8 runs (11 atoms, 256 k-points): from 12 s (bands at 99 k-points) to 25 s (bands at 320 k-points) on 16 vCPUs (AMD EPYC), summing to 2.3 min.", "BoltzTraP2, band interpolation and Boltzmann transport, 4 runs (11 atoms): from 5 s (5 bands, 99 irreducible k-points) to 14 s (6 bands, 1,555 irreducible k-points) on 4 vCPUs (AMD EPYC), summing to 31 s.", "Together these used 39 vCPU-minutes."]}}